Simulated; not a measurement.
{"formula": "MgBeS2", "space_group": "I-42d", "property": "point defect", "of": {"defect": "Be vacancy"}, "method": {"name": "r²SCAN supercell at one k-point, searched from several starting structures in PBEsol, corrected for its size, and set against HSE06's band edges", "program": "VASP 6.6.1, with our DFT code for the band edges and the permittivity, and pydefect 0.10.1 for the correction", "known_error": "This sort of defect wasn't checked systematically, but donors' levels deeper than 0.1 eV were 0.4 eV from measured ones on average, and anion vacancies' 0.6 eV, and localised holes were up to 0.8 eV too deep; formation energies were 0.5 eV off for Schottky and Frenkel pairs, nearly all in halides, and a like calculation of neutral oxygen vacancies was 0.8 eV off."}, "notes": ["Charges from +4 to −2 were calculated, in a supercell of 48 atoms whose images lie 9.9 Å apart. There, at one mean-value k-point, away from Γ, VASP relaxed 42 defect structures with PBEsol, and then, with r²SCAN, the best at each charge that the defect held. A relaxation stops, often at its first step in the second functional, once it is predicted to gain under 4 meV more in the first or 8 meV in the second, and that gain is counted. One that runs out of steps may have up to 50 meV left. The size correction (after Kumagai and Oba) uses a static permittivity of 7.1 to 7.4 by axis.", "The remaining notes are on the crystal's structure and ground state.", "The gap in r²SCAN is typically 20 to 30% too narrow, by our tests."], "caution": "Some of these results are doubtful; see the notes after them.", "structure": {"cell": {"a": 5.361, "c": 10.105}, "sites": [["Mg", "4a", 0, 0, 0], ["Be", "4b", 0, 0, 0.5], ["S", "8d", 0.2986, 0.25, 0.125]], "relaxed_in": "r²SCAN", "starting_structure": "a calculated one from the Alexandria database"}, "values": {"host_band_gap_eV": 4.18, "stable_charges": [2, 0, -1, -2], "further_charges_may_be_stable": true, "transition_levels": [{"charges": "+2/0", "above_valence_band_eV": 0.83, "below_conduction_band_eV": 3.35}, {"charges": "0/-1", "above_valence_band_eV": null, "below_conduction_band_eV": null}, {"charges": "-1/-2", "above_valence_band_eV": 2.22, "below_conduction_band_eV": 1.96, "kind": "hole localised at the defect"}], "formation_energy_with_fermi_level_at_valence_band_top_eV": {"+4": null, "+2": null, "0": 2.57, "-1": 3.76, "-2": 5.98}, "formation_energy_with_fermi_level_in_mid_gap_eV": 1.67, "growth_for_these_energies": {"favours_the_defect": "most", "chemical_potentials_from_elements_at_0_K_eV": {"Be": -2.44}, "in_equilibrium_with": ["the phases into which the crystal would decompose, in its place", "elemental S", "solid BeS from the Materials Project"]}, "opposite_growth": {"chemical_potentials_from_elements_at_0_K_eV": {"Be": 0.0}, "in_equilibrium_with": ["the phases into which the crystal would decompose, in its place", "elemental Be"], "adds_to_formation_energy_eV": 2.44}, "unpaired_electrons": {"+2": null, "0": 0, "-1": 1, "-2": 0}, "capture_of_a_carrier": {"charge_before": -1, "captures": "electron", "zero_phonon_line_eV": 1.96, "relaxation_energy_eV": 0.51, "mean_phonon_energy_meV": 46, "huang_rhys_factor": 11.1, "classical_barrier_to_nonradiative_capture_eV": 1.02, "emission_peak_if_radiative_eV": 1.45, "emission_width_at_300_K_eV": 0.43}}, "ground_state": {"method": "r²SCAN", "program": "our DFT code", "energy_above_hull_meV_per_atom": 63, "magnetic_order": "none"}, "notes_on_the_results": {"notes": ["Aligned by the mean electrostatic potential, HSE06's valence-band top lies 0.44 eV below r²SCAN's, and its conduction-band bottom 0.08 eV above r²SCAN's, whose gap is 3.66 eV with the supercell's settings. Unless it is said below, a deep level stays put while those edges move, so its depth changes by that edge's shift.", "The level (+2/0) is where those two charges cross, but the charge +1 may be stable between them, since no state was found that holds its electron, but with a calculated band mass of 0.41 free-electron masses that would be bound too tightly for a hydrogen-like model. The charge of 0 may not be stable at all, since the state at a charge of +1 may lie lower. The level (0/−1) isn't settled, since if the localised hole comes out too deep, it comes out too near the valence band. The crossing (0/−2) doesn't depend on that, and lies 1.70 eV above the valence-band top. At the level (−1/−2) the hole is localised on a single S (one with 1 Be and 2 Mg neighbours). Its energy is taken from the orbital that it empties, in the distorted cell with that orbital filled, since r²SCAN would spread it out, and moves with the valence-band top from r²SCAN to HSE06.", "At a charge of −2, its 4 nearest S (at first 2.13 Å away) move about 0.1 Å outwards. At a charge of 0, one S atom nearby moves 1.1 Å, and then has 1 S at 2.12 Å and 2 Mg at 2.49 to 2.54 Å. At a charge of +2, one S atom nearby moves 1.8 Å towards the site, and then has 2 S at 2.09 Å. At a charge of −1 the defect has the localised hole. 68% of its orbital is on one S, with 16% in all on two more S nearby. The first S's bond to Be, of 2.03 Å, lengthens by 0.08 Å, and its 2 bonds to Mg, of 2.35 Å, lengthen by between 0.09 and 0.11 Å. The S moves 0.20 Å relative to those neighbours.", "At a charge of +4 it or the atoms near it can rearrange, but the best such structure that was found didn't come out stable: one S atom nearby moves 2.4 Å, into the empty site, and then has 2 S at 2.09 Å, while one other S atom moves 1.3 Å away from the site, and 5 atoms have between them formed 3 S–S bonds of 2.08 to 2.12 Å.", "These energies put the crystal 63 meV per atom above its competing phases of other formulas, so it is taken as level with them, which narrows the chemical potentials' range or fixes them.", "At a charge of −1 the defect can capture an electron from the conduction-band bottom, which frees 1.96 eV. The atoms then move, by 2.0 amu^½ Å in mass-weighted distance, and give 0.51 eV to phonons, so the emission peaks at 1.45 eV. Of that relaxation, 0.15 eV is the correction for the cell's size, mostly for the ions' polarisation beyond it. The motion and its forces are only those within the cell. By the forces that set off that motion, the phonons' mean energy is 46 meV, and so the Huang–Rhys factor is 11. That makes the band 0.36 eV wide at half its height in the cold, and 0.43 eV at 300 K. The two states' parabolas cross 1.0 eV up, which is the classical barrier to capture without light. Any error in HSE06's gap passes into these energies. Stiff modes rule the phonons' mean energy, so the Huang–Rhys factor is a lower bound. In our tests in GaN, this method's emission peaks were 0.15 to 0.9 eV too low.", "At a charge of +1 and 0 at least one starting structure didn't settle, or rearranged the whole cell, and is left out. At a charge of 0 or above, the vacancy's holes can bond the anions around it in many ways. So further starting structures brought those anions together, or moved one towards the empty site. The most promising new structures, if any, were also relaxed in r²SCAN, and count where it finds them clearly lower. A still lower one isn't ruled out.", "Where this defect's charge is +4, an atom has left its site, or a carrier lies some way off, so the defect has no clear centre. The size correction's point charge is then put at whichever of several places, among the defect's parts, makes the correction largest. One point charge describes so extended a defect only roughly, so that energy and its levels are less sure.", "A state at a charge of +1 isn't counted, since this method can't put a further, loosely held hole on the same footing as the trapped first one.", "These numbers aren't settled, and are only for information. Counted from the valence-band top, the runs put the level (0/−1) at 1.18 eV.", "With the Fermi level less than 1.19 eV below the conduction-band bottom its energy is below zero, so it would form until it had pushed the Fermi level back. No growth is in equilibrium with so unstable a crystal. Its own atoms' chemical potentials are on average 0.06 eV higher than those that are used, and one element's may be many times that, which would shift the formation energies, but not the levels.", "The size correction reaches 3.6 eV, so the energy at a charge of +4 is less sure. Only the nearest neighbours are listed, so longer bonds may be left out. HSE06 often makes so wide a gap too narrow, by a few tenths of an eV or, in the widest, by over 2 eV, so levels may lie further from one edge or both than is given, and one just inside the true gap may be missed. The edges' error also passes into the formation energies of charged states, and of those with a shallow or localised carrier.", "Separate calculations, on this crystal or similar ones, suggest that, at a charge of +4 or +2, the vacancy may have a lower structure than this search found. So the values that this is estimated to change most aren't given, and others may be off by some tenths of an eV. The other values and notes are for the structures that were found, which may persist behind a barrier that wasn't calculated.", "At one or more charges, the potentials at the distant atoms, on which the correction for the supercell's size is aligned, disagree among themselves. So that correction is unusually uncertain there, and the values that it's likeliest to spoil aren't given."]}, "run_times": {"this_property": ["Our DFT code, r²SCAN single point (8 atoms, 75 k-points): 3 s on 4 vCPUs (Intel Xeon 6975P-C).", "Our DFT code, HSE06 single point (8 atoms, 32 k-points): 5 s on 16 vCPUs (AMD EPYC).", "Our DFT code, r²SCAN single point with band energies (8 atoms, 147 k-points, bands at 4 k-points): 3 s on 4 vCPUs (Intel Xeon 6975P-C).", "Our DFT code, r²SCAN DFPT Γ-point phonons, permittivity and Born charges with their ground state (8 atoms, 75 k-points, further k-points of its own for the field's response): 24 s on 4 vCPUs (AMD EPYC).", "pydefect, finite-size charge corrections, 49 runs: 2 to 4 s each on 4 vCPUs, summing to 1.8 min.", "Its runs, timed or not, include those on the perfect crystal, and any on an element, but not those behind its hull of competing phases."]}}